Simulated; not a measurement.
{"formula": "LaScO3", "space_group": "P6_3/mmc", "property": "band gap under pressure", "method": {"name": "r²SCAN, from cells of slightly less and more volume with the shape and atoms relaxed, at 0 K", "program": "dft", "known_error": "In our tests of r²SCAN on nine mostly stiff crystals without moments, the gap's dE/d ln V was on average 1.0 eV from the measured one and its dE/dP 7 meV per GPa, though a soft crystal's error per GPa can be many times that."}, "notes": ["The remaining notes are on the crystal's structure and ground state.", "The gap in r²SCAN is typically 20 to 30% too narrow, by our tests."], "values": {"gap_slope_with_pressure_meV_per_GPa": 7.5, "gap_slope_with_log_volume_eV": -1.11, "least_direct_gap_slope_with_log_volume_eV": -2.06, "hydrostatic_bulk_modulus_GPa": 148}, "structure": {"cell": {"a": 3.759, "c": 12.324}, "sites": [["La", "2a", 0, 0, 0], ["Sc", "2c", "1/3", "2/3", 0.25], ["O", "2b", 0, 0, 0.25], ["O", "4f", "1/3", "2/3", 0.0859]], "relaxed_in": "r²SCAN", "starting_structure": "a calculated one from the Alexandria database"}, "ground_state": {"method": "r²SCAN", "program": "dft", "energy_above_hull_meV_per_atom": 105, "band_gap_eV": 3.73, "magnetic_order": "none"}, "notes_on_the_results": {"notes": ["With 2% less and more volume (steps of 0.02 in ln V), and the shape and atoms relaxed, the pressure changes by +3.08 and −2.84 GPa, which is a bulk modulus of 148 GPa. Each 1% of volume changes a by 0.33% and c by 0.35%.", "The r²SCAN gap changes by +21 meV when squeezed and by −24 meV when stretched, so dE/d ln V is −1.11 eV and dE/dP is 7.5 meV per GPa.", "The least direct gap changes by +41 meV when squeezed and by −42 meV when stretched, so its dE/d ln V is −2.06 eV and its dE/dP is 14.0 meV per GPa.", "The remaining notes are on the crystal's structure and ground state.", "The crystal lies 105 meV per atom above another structure of this formula, a measured one (COD 1532823) in space group Pnma."]}, "run_times": {"this_property": ["r²SCAN relaxation in a fixed cell, 5 runs (10 atoms, 300 k-points): from 10 s (1 step) to 18 s (3 steps) on 4 vCPUs (AMD EPYC), summing to 70 s.", "r²SCAN single point with band energies, 3 runs (10 atoms, 72 k-points, bands at 42 k-points): 10 to 11 s each on 4 vCPUs (AMD EPYC), summing to 32 s.", "Together these used 6.8 vCPU-minutes."]}}